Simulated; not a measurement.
{"formula": "AgC5O3NH4S", "space_group": "C2", "property": "surface energy and band edges", "of": {"face": "(1 1 2)", "terminations": ["2 H (out of C4NH3), with O (out of C3OHS) at 0.42 Å, C at 0.78 Å, C (out of CO) at 0.87 Å and CS at 1.83 Å beneath it as cut", "O, with O (out of CO) at 0.34 Å, 3 H at 0.61 Å, C3HS (out of C3OHS) at 0.92 Å, C4NH (out of C4NH3) at 1.31 Å and AgH at 1.56 Å beneath it as cut"]}, "method": {"name": "r²SCAN+rVV10 on a slab", "program": "dft"}, "notes": ["The cut isn't flat, but goes round some atoms.", "The cut breaks 2.0 Ag–O (2.34 to 2.40 Å) bonds per nm², besides 2.0 Ag–O (2.95 to 3.04 Å) contacts, for the two new faces together.", "The slab's two sides differ, so its energy and stress are their means, and any pair of numbers is in the order of the terminations.", "The slab is bare and stoichiometric. A learned potential (PET-OMat) chose its cut.", "The remaining notes are on the crystal's structure and ground state.", "r²SCAN+rVV10 puts Cu's and Ag's filled d levels too high, so such a compound's gap is typically 0.6 to 1.1 eV too narrow, and can close."], "caution": "Some of these results are doubtful; see the notes after them.", "values": {"mean_surface_energy_J_per_m2": null, "ionisation_energy_eV": null, "electron_affinity_eV": null}, "structure": {"cell": {"a": 14.829, "b": 5.332, "c": 7.956, "beta": 95.23}, "sites": [["Ag", "2a", 0, 0, 0], ["Ag", "2b", 0, 0.1071, 0.5], ["C", "4c", 0.1434, 0.2584, 0.2575], ["C", "4c", 0.165, 0.8707, 0.3848], ["C", "4c", 0.2174, 0.5429, 0.7646], ["C", "4c", 0.2278, 0.2491, 0.1952], ["C", "4c", 0.2498, 0.3485, 0.6707], ["O", "4c", 0.0474, 0.6415, 0.6889], ["O", "4c", 0.0889, 0.2583, 0.8448], ["O", "4c", 0.1078, 0.6678, 0.9853], ["N", "4c", 0.1132, 0.075, 0.3532], ["H", "4c", 0.0988, 0.4172, 0.2314], ["H", "4c", 0.1358, 0.7252, 0.4582], ["H", "4c", 0.2092, 0.1828, 0.6425], ["H", "4c", 0.2499, 0.9005, 0.8817], ["S", "4c", 0.105, 0.528, 0.8264]], "relaxed_in": "r²SCAN+rVV10", "starting_structure": "a measured one from the Crystallography Open Database", "slab": {"atoms": 180, "thickness_A": 18.4, "surface_cell": {"a": 7.88, "b": 13.89, "gamma": 110.9}}}, "ground_state": {"method": "r²SCAN+rVV10", "program": "dft", "energy_above_hull_meV_per_atom": 286, "magnetic_order": "none"}, "notes_on_the_results": {"notes": ["As cut, the slab has an electric field inside, from a polar cut or from charge that passes between its sides, and it wasn't relaxed. Another termination of this face needn't have one. Such a field tilts a slab's levels, and makes its energy depend on its thickness. So its figures are unreliable, and none is given as a value."], "on_the_method": {"known_error": "None applies, since it gives no value."}}, "run_times": {"this_property": ["The learned potential PET-OMat, first guess at the structure, which DFT may not use (30 atoms): 18 s on 4 vCPUs (AMD EPYC).", "The learned potential PET-OMat, screening and relaxations of candidate slabs, 5 runs: from 4.5 min (at most 128 atoms, 1 face) to 17 min (at most 128 atoms, 13 faces) on 16 vCPUs (AMD EPYC), summing to 44 min.", "r²SCAN+rVV10 relaxation in a fixed cell, 4 runs (cell with vacuum): from 73 s (120 atoms, 4 k-points, 12 steps) to 2.2 min (120 atoms, 6 k-points, 16 steps) on 16 vCPUs (AMD EPYC), summing to 7.2 min.", "r²SCAN+rVV10 single point, 17 runs: from 11 s (30 atoms, 64 k-points) to 3.0 min (90 atoms, 77 k-points, cell with vacuum) on 16 vCPUs (AMD EPYC), summing to 14 min.", "r²SCAN+rVV10 single point with band energies, 2 runs: 8 s (30 atoms, 36 k-points, bands at 1 k-point) and 3.3 min (180 atoms, 8 k-points, bands at 18 k-points, cell with vacuum) on 16 vCPUs (AMD EPYC).", "r²SCAN+rVV10 single point with band energies (30 atoms, 30 k-points, bands at 1 k-point): 20 s on 4 vCPUs (AMD EPYC).", "HSE06 single point with band energies (30 atoms, 36 k-points, bands at 3 k-points): 51 s on 16 vCPUs (AMD EPYC).", "HSE06 single point (120 atoms, 3 k-points, cell with vacuum): 2.2 min on 16 vCPUs (AMD EPYC).", "Together these used 19 vCPU-hours.", "These runs were for 6 cuts of its faces together."]}}